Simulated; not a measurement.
{"material": "amorphous Mg₀.₇Al₀.₃O₁.₁₅ on GaSb", "family": "amorphous insulators on silicon, germanium and other cubic channels", "design": {"channel": "GaSb", "host": "Mg", "guest": "Al", "share": 0.3, "nitrogen": 0}, "what": "one periodic stack of amorphous Mg₀.₇Al₀.₃O₁.₁₅ and GaSb(001), with two interfaces", "formula": "Al28Ga48Mg65O119Sb40", "method": "A stack is periodic, with two abrupt interfaces on GaSb(001), and has no native oxide, interlayer, hydrogen or fixed charge. Both of the channel's faces end in Ga. The insulator has just enough extra anions to take the electrons of the faces' cut bonds. The insulator was melted and quenched between the faces by the learned potential PET-MAD, with every mass set to 25 u, under restraints that keep the channel whole, its back bonds free of anions, the anions apart and the film unpolarised. Then r²SCAN relaxed it for up to about eight steps at one k-point, with the channel's inner planes held, and lined up the two sides by the potentials at their atoms. The insulator's edges are medians over 6 cells of the glass alone, which PET-MAD quenched and r²SCAN relaxed. They are from PBE0 with 1/ε∞ of exact exchange, in one snapshot of PET-MAD's zero-point and 300 K vibrations. The channel's edges are HSE06's at r²SCAN's lattice, with the valence edge raised as spin–orbit coupling raises r²SCAN's. The code is our DFT code, but for the channel's lattice and spin–orbit shift and the glass's ε∞, which are VASP's.", "check_against_measurements": {"summary": "This method failed its check, against internal photoemission from one group on 12 channels and photoemission from seven groups on silicon. Between channels, a change in the insulator's conduction edge over the channel's valence edge was 0.68 eV off (root mean square), where 0.5 was allowed and predicting no change gives 0.70. A change of insulator was 0.69 eV off for electrons, against 0.64, and 0.87 for holes, against 0.92. Without silica, both were about twice as far off as predicting no change. Against internal photoemission, the conduction edges of insulators other than silica lay 0.5 eV too low on silicon, on average, and 0.5 eV too high on germanium. Barriers for holes were 0.7 eV too high on average, and Al₂O₃'s and HfO₂'s on silicon 0.9 to 2.3 eV too high. Nine of the alloy channels weren't compared, SiGe among them. The channel's gap, which the barrier for electrons subtracts, is unchecked, as are the density, the permittivity and the bonds.", "properties": {}}, "caveats": ["The potential feels no long-range field, and it sets where the ions near the interface end up, and so the interface's dipole. Melting eight pairs again in r²SCAN moved their mean barriers by up to 0.7 eV, and the standard errors leave that out.", "A stack has a gap if r²SCAN gives it over 0.3 eV at its one k-point. The others are averaged in, and the mean is unsound if they are the majority.", "By our own rule, a cell is partly crystallised if its cations' strongest Bragg peak is over half a perfect crystal's. Glassy ones have 0.15 to 0.4 of it, and some lie between.", "The hybrid's gaps of these glasses can miss those of real films by about 2 eV either way. Silica's is 9.9 eV against a measured 8.9 (Afanas'ev and Stesmans, 2000)."], "this_stack": {"electron_barrier_ev": 2.135, "hole_barrier_ev": 3.496, "r2scan_gap_at_one_k_point_ev": 1.196}, "mean_of_all_stacks": {"electron_barrier_ev": 2.157, "hole_barrier_ev": 3.474, "percent_with_a_gap": 90.0}, "partly_crystallised": false, "strongest_bragg_peak_of_the_cations": 0.143, "mean_atom_of_the_channel_faces": {"bonds_to_insulator_anions": 1.938, "bonds_to_insulator_cations": 0.312, "bonds_along_the_face": 0.0, "share_with_under_four_bonds": 0.062}, "largest_force_left_ev_angstrom": 0.065, "quench_ps": 14.7, "structure_from_learned_potential": {"lattice_angstrom": [[12.272, 0.0, 0.0], [0.0, 12.272, 0.0], [0.0, 0.0, 33.885]], "sites_fractional": [["Ga", 0.0119, 0.0166, 0.4544], ["Ga", 0.2158, 0.2224, 0.4472], ["Ga", 0.0105, 0.5324, 0.455], ["Ga", 0.2224, 0.7291, 0.4456], ["Ga", 0.5137, 0.0319, 0.452], ["Ga", 0.7058, 0.2245, 0.4626], ["Ga", 0.5296, 0.5246, 0.4579], ["Ga", 0.7153, 0.7464, 0.4479], ["Sb", 0.1133, 0.3812, 0.4095], ["Sb", 0.372, 0.1305, 0.4057], ["Sb", 0.1204, 0.8816, 0.4056], ["Sb", 0.3804, 0.6227, 0.4096], ["Sb", 0.6251, 0.3753, 0.4113], ["Sb", 0.8615, 0.1267, 0.4138], ["Sb", 0.6118, 0.886, 0.4043], ["Sb", 0.8698, 0.6344, 0.4086], ["Ga", 0.9913, 0.2469, 0.3649], ["Ga", 0.251, 0.9985, 0.3612], ["Ga", 0.9986, 0.752, 0.3617], ["Ga", 0.2505, 0.4989, 0.3638], ["Ga", 0.5028, 0.2577, 0.3624], ["Ga", 0.7531, 0.0032, 0.3628], ["Ga", 0.4945, 0.7481, 0.3615], ["Ga", 0.7501, 0.4977, 0.3637], ["Sb", 0.125, 0.125, 0.3169], ["Sb", 0.375, 0.375, 0.3169], ["Sb", 0.125, 0.625, 0.3169], ["Sb", 0.375, 0.875, 0.3169], ["Sb", 0.625, 0.125, 0.3169], ["Sb", 0.875, 0.375, 0.3169], ["Sb", 0.625, 0.625, 0.3169], ["Sb", 0.875, 0.875, 0.3169], ["Ga", 0.0, 0.0, 0.2716], ["Ga", 0.25, 0.25, 0.2716], ["Ga", 0.0, 0.5, 0.2716], ["Ga", 0.25, 0.75, 0.2716], ["Ga", 0.5, 0.0, 0.2716], ["Ga", 0.75, 0.25, 0.2716], ["Ga", 0.5, 0.5, 0.2716], ["Ga", 0.75, 0.75, 0.2716], ["Sb", 0.125, 0.375, 0.2264], ["Sb", 0.375, 0.125, 0.2264], ["Sb", 0.125, 0.875, 0.2264], ["Sb", 0.375, 0.625, 0.2264], ["Sb", 0.625, 0.375, 0.2264], ["Sb", 0.875, 0.125, 0.2264], ["Sb", 0.625, 0.875, 0.2264], ["Sb", 0.875, 0.625, 0.2264], ["Ga", 0.0, 0.25, 0.1811], ["Ga", 0.25, 0.0, 0.1811], ["Ga", 0.0, 0.75, 0.1811], ["Ga", 0.25, 0.5, 0.1811], ["Ga", 0.5, 0.25, 0.1811], ["Ga", 0.75, 0.0, 0.1811], ["Ga", 0.5, 0.75, 0.1811], ["Ga", 0.75, 0.5, 0.1811], ["Sb", 0.125, 0.125, 0.1358], ["Sb", 0.375, 0.375, 0.1358], ["Sb", 0.125, 0.625, 0.1358], ["Sb", 0.375, 0.875, 0.1358], ["Sb", 0.625, 0.125, 0.1358], ["Sb", 0.875, 0.375, 0.1358], ["Sb", 0.625, 0.625, 0.1358], ["Sb", 0.875, 0.875, 0.1358], ["Ga", 0.005, 0.9946, 0.0906], ["Ga", 0.2536, 0.2478, 0.0892], ["Ga", 0.0124, 0.4865, 0.0917], ["Ga", 0.2533, 0.7494, 0.0898], ["Ga", 0.5051, 0.9938, 0.0899], ["Ga", 0.7464, 0.2553, 0.0925], ["Ga", 0.4952, 0.5066, 0.0878], ["Ga", 0.7605, 0.7411, 0.0902], ["Sb", 0.1408, 0.3779, 0.0413], ["Sb", 0.3875, 0.1242, 0.0434], ["Sb", 0.1185, 0.8619, 0.0417], ["Sb", 0.3918, 0.6515, 0.0417], ["Sb", 0.629, 0.3755, 0.0439], ["Sb", 0.8784, 0.1314, 0.0515], ["Sb", 0.6482, 0.8791, 0.0451], ["Sb", 0.8886, 0.6074, 0.0478], ["Ga", 0.984, 0.2629, 0.0055], ["Ga", 0.27, 0.976, 0.0066], ["Ga", 0.024, 0.6967, 0.9958], ["Ga", 0.2455, 0.5447, 0.9997], ["Ga", 0.5385, 0.2302, 0.9968], ["Ga", 0.7437, 0.0383, 0.0029], ["Ga", 0.5593, 0.7747, 0.9869], ["Ga", 0.7872, 0.4644, 0.0002], ["O", 0.4542, 0.2147, 0.8407], ["O", 0.4518, 0.9726, 0.4972], ["Al", 0.1168, 0.9265, 0.8904], ["O", 0.5933, 0.3184, 0.5849], ["O", 0.259, 0.0631, 0.6109], ["Mg", 0.0232, 0.8071, 0.6986], ["O", 0.435, 0.7678, 0.767], ["Al", 0.7664, 0.2272, 0.6827], ["Mg", 0.9185, 0.027, 0.8391], ["O", 0.2388, 0.1873, 0.7965], ["O", 0.0246, 0.7182, 0.5298], ["Mg", 0.7575, 0.0368, 0.6028], ["Mg", 0.9796, 0.6794, 0.7685], ["O", 0.3863, 0.7151, 0.9256], ["O", 0.9918, 0.4272, 0.6694], ["O", 0.7243, 0.8201, 0.4982], ["Al", 0.1048, 0.1642, 0.7813], ["Mg", 0.3622, 0.8591, 0.5275], ["O", 0.7581, 0.1748, 0.824], ["O", 0.6259, 0.7626, 0.8476], ["O", 0.0985, 0.0377, 0.7556], ["Mg", 0.3501, 0.0986, 0.5165], ["O", 0.6275, 0.372, 0.8068], ["Mg", 0.7815, 0.6747, 0.8532], ["Mg", 0.8902, 0.8629, 0.9368], ["Al", 0.3905, 0.1317, 0.6078], ["O", 0.8531, 0.927, 0.5744], ["O", 0.6059, 0.6613, 0.9572], ["O", 0.885, 0.3602, 0.8815], ["O", 0.7787, 0.5052, 0.947], ["O", 0.5878, 0.5879, 0.7804], ["O", 0.4466, 0.6149, 0.8438], ["Al", 0.166, 0.6472, 0.5205], ["Mg", 0.7306, 0.4027, 0.7631], ["O", 0.4055, 0.8698, 0.5848], ["O", 0.7302, 0.2948, 0.5082], ["O", 0.3053, 0.4819, 0.6374], ["Mg", 0.3185, 0.9327, 0.833], ["O", 0.1994, 0.5036, 0.5308], ["O", 0.2709, 0.5815, 0.7765], ["Mg", 0.8568, 0.3751, 0.525], ["O", 0.0993, 0.1333, 0.5658], ["Mg", 0.6002, 0.1753, 0.5476], ["O", 0.4387, 0.0057, 0.8058], ["Mg", 0.472, 0.7426, 0.7119], ["O", 0.9155, 0.6887, 0.7035], ["Al", 0.2334, 0.7206, 0.6814], ["O", 0.6016, 0.602, 0.5621], ["O", 0.9904, 0.3004, 0.5406], ["Mg", 0.9118, 0.4895, 0.8484], ["O", 0.4151, 0.4288, 0.8181], ["Mg", 0.4971, 0.0536, 0.6907], ["O", 0.9939, 0.5531, 0.5841], ["O", 0.7646, 0.506, 0.7221], ["Al", 0.0483, 0.3008, 0.6979], ["O", 0.0961, 0.7123, 0.8095], ["Mg", 0.7393, 0.5807, 0.5872], ["Mg", 0.492, 0.0576, 0.8568], ["Mg", 0.3824, 0.1343, 0.7756], ["O", 0.0945, 0.9008, 0.5815], ["Mg", 0.7211, 0.0514, 0.7864], ["O", 0.0104, 0.1829, 0.9559], ["Al", 0.4966, 0.3171, 0.807], ["Mg", 0.2304, 0.66, 0.9191], ["Al", 0.1749, 0.0156, 0.5719], ["Mg", 0.0828, 0.699, 0.6033], ["O", 0.9642, 0.7926, 0.6333], ["Mg", 0.0926, 0.8717, 0.7965], ["O", 0.5944, 0.8094, 0.6138], ["Mg", 0.2776, 0.2375, 0.8496], ["O", 0.5931, 0.0706, 0.7504], ["O", 0.514, 0.8875, 0.9533], ["O", 0.2286, 0.0181, 0.8805], ["Mg", 0.9189, 0.529, 0.7085], ["O", 0.9796, 0.9707, 0.691], ["O", 0.7836, 0.1867, 0.5802], ["Al", 0.4178, 0.5632, 0.6508], ["O", 0.1664, 0.3475, 0.6036], ["O", 0.6683, 0.8396, 0.7582], ["Mg", 0.9402, 0.1649, 0.5716], ["Mg", 0.0324, 0.7384, 0.8621], ["Mg", 0.7024, 0.8892, 0.8686], ["Mg", 0.7529, 0.3425, 0.8414], ["Mg", 0.4855, 0.7387, 0.8739], ["Mg", 0.555, 0.3257, 0.6467], ["Al", 0.3005, 0.0767, 0.9216], ["Al", 0.3837, 0.488, 0.8663], ["O", 0.8726, 0.1198, 0.8891], ["Al", 0.9676, 0.9921, 0.7415], ["O", 0.1833, 0.3916, 0.7042], ["Al", 0.5153, 0.7256, 0.5834], ["Mg", 0.602, 0.9259, 0.5199], ["O", 0.4777, 0.262, 0.7598], ["O", 0.2652, 0.2498, 0.5001], ["O", 0.4174, 0.8872, 0.8773], ["O", 0.5273, 0.8952, 0.7016], ["O", 0.0165, 0.9665, 0.9248], ["O", 0.1553, 0.7214, 0.7252], ["O", 0.6122, 0.1141, 0.4832], ["Mg", 0.6704, 0.5498, 0.6778], ["Mg", 0.175, 0.5351, 0.7348], ["O", 0.1284, 0.6209, 0.4673], ["Mg", 0.1092, 0.2134, 0.5175], ["Mg", 0.3246, 0.9228, 0.6324], ["O", 0.7723, 0.0934, 0.6601], ["Mg", 0.9765, 0.2455, 0.8619], ["O", 0.8032, 0.43, 0.5795], ["Al", 0.591, 0.207, 0.7349], ["Mg", 0.7183, 0.636, 0.7513], ["O", 0.2086, 0.6889, 0.5683], ["Al", 0.5315, 0.9322, 0.6015], ["O", 0.6354, 0.6317, 0.4748], ["O", 0.8567, 0.0648, 0.7565], ["Mg", 0.1402, 0.1886, 0.6198], ["Mg", 0.5891, 0.5208, 0.834], ["O", 0.534, 0.4831, 0.6586], ["O", 0.2993, 0.955, 0.9526], ["O", 0.8883, 0.3597, 0.9848], ["Mg", 0.8148, 0.8387, 0.7832], ["O", 0.2432, 0.7678, 0.4988], ["Al", 0.6574, 0.6931, 0.5228], ["O", 0.9174, 0.2202, 0.6865], ["O", 0.967, 0.8552, 0.7592], ["O", 0.2456, 0.1934, 0.9457], ["O", 0.7318, 0.5146, 0.8591], ["O", 0.4245, 0.6379, 0.6064], ["O", 0.4799, 0.2965, 0.9547], ["O", 0.9426, 0.5053, 0.5041], ["O", 0.1326, 0.2005, 0.6751], ["Al", 0.3911, 0.8588, 0.9277], ["O", 0.7881, 0.9445, 0.8241], ["Mg", 0.4237, 0.5697, 0.7877], ["Mg", 0.1709, 0.5746, 0.8223], ["O", 0.3634, 0.654, 0.6869], ["Mg", 0.2772, 0.2359, 0.6954], ["O", 0.6652, 0.2752, 0.8896], ["Al", 0.659, 0.8311, 0.7037], ["O", 0.7691, 0.8446, 0.6731], ["Mg", 0.5633, 0.0337, 0.9361], ["O", 0.2431, 0.9799, 0.5292], ["O", 0.6283, 0.115, 0.9797], ["O", 0.3759, 0.4164, 0.5692], ["Mg", 0.1584, 0.4182, 0.8824], ["O", 0.1508, 0.6388, 0.6511], ["O", 0.2433, 0.893, 0.7836], ["Mg", 0.0815, 0.4253, 0.5602], ["O", 0.6187, 0.0116, 0.5705], ["Mg", 0.8734, 0.2158, 0.7776], ["O", 0.9288, 0.6284, 0.8727], ["O", 0.7962, 0.6037, 0.6401], ["Mg", 0.4695, 0.5755, 0.9426], ["Mg", 0.4968, 0.2743, 0.8968], ["Mg", 0.5136, 0.9299, 0.7615], ["Mg", 0.1144, 0.8607, 0.5221], ["Mg", 0.8698, 0.8459, 0.5252], ["O", 0.1469, 0.636, 0.9727], ["O", 0.9657, 0.062, 0.6195], ["Mg", 0.5722, 0.739, 0.7955], ["Mg", 0.7733, 0.6679, 0.9404], ["Mg", 0.1486, 0.4727, 0.6538], ["O", 0.0384, 0.2695, 0.7514], ["O", 0.7846, 0.793, 0.9023], ["Al", 0.9308, 0.0774, 0.9348], ["O", 0.537, 0.7788, 0.5336], ["O", 0.8616, 0.3747, 0.7972], ["O", 0.4628, 0.0272, 0.634], ["Mg", 0.2669, 0.741, 0.7699], ["O", 0.1033, 0.1339, 0.4675], ["O", 0.2478, 0.553, 0.874], ["O", 0.4363, 0.1045, 0.9098], ["O", 0.0324, 0.9137, 0.8474], ["O", 0.731, 0.3321, 0.6486], ["O", 0.4667, 0.4608, 0.5001], ["Mg", 0.3215, 0.4012, 0.5149], ["O", 0.5676, 0.2031, 0.684], ["Al", 0.7331, 0.3125, 0.5967], ["O", 0.3312, 0.5004, 0.9583], ["Al", 0.8476, 0.7331, 0.66], ["O", 0.8265, 0.6836, 0.7926], ["Al", 0.7307, 0.1507, 0.875], ["O", 0.4345, 0.154, 0.5602], ["O", 0.0918, 0.3882, 0.9348], ["O", 0.3682, 0.2528, 0.6362], ["O", 0.5139, 0.4724, 0.8967], ["O", 0.6238, 0.6888, 0.7028], ["Al", 0.12, 0.2485, 0.9302], ["O", 0.8284, 0.0033, 0.9595], ["O", 0.3461, 0.0925, 0.7183], ["O", 0.641, 0.0378, 0.8836], ["O", 0.1531, 0.7891, 0.8972], ["O", 0.7277, 0.2594, 0.7339], ["O", 0.9948, 0.1562, 0.8154], ["Mg", 0.3318, 0.3449, 0.9458], ["Mg", 0.2996, 0.5677, 0.5811], ["O", 0.0231, 0.5302, 0.7516], ["Al", 0.3095, 0.3622, 0.6097], ["O", 0.0724, 0.4484, 0.8334], ["Mg", 0.5283, 0.449, 0.5549], ["Mg", 0.6775, 0.4379, 0.9076], ["Al", 0.9166, 0.0829, 0.6677], ["O", 0.8019, 0.6672, 0.5435], ["O", 0.1285, 0.2441, 0.8785], ["O", 0.2529, 0.8648, 0.678], ["O", 0.3248, 0.3558, 0.887], ["O", 0.9859, 0.9314, 0.4974], ["Mg", 0.9277, 0.419, 0.9326], ["O", 0.9097, 0.7322, 0.9652], ["Mg", 0.2369, 0.9729, 0.7291], ["Al", 0.9666, 0.9184, 0.6053], ["Mg", 0.0144, 0.4021, 0.7832], ["Mg", 0.901, 0.4757, 0.6251], ["Al", 0.9345, 0.611, 0.5399]]}, "structure_after_r2scan": {"lattice_angstrom": [[12.272, 0.0, 0.0], [0.0, 12.272, 0.0], [0.0, 0.0, 33.885]], "sites_fractional": [["Ga", 0.0117, 0.012, 0.4535], ["Ga", 0.2157, 0.218, 0.4464], ["Ga", 0.0087, 0.528, 0.4546], ["Ga", 0.2207, 0.7245, 0.4452], ["Ga", 0.5123, 0.0298, 0.4521], ["Ga", 0.7033, 0.2237, 0.462], ["Ga", 0.5273, 0.5206, 0.4574], ["Ga", 0.7132, 0.7435, 0.448], ["Sb", 0.1131, 0.378, 0.4098], ["Sb", 0.3722, 0.1286, 0.4051], ["Sb", 0.1206, 0.8781, 0.4053], ["Sb", 0.3795, 0.6211, 0.4096], ["Sb", 0.6247, 0.3741, 0.4108], ["Sb", 0.8605, 0.1243, 0.4144], ["Sb", 0.6116, 0.8847, 0.4046], ["Sb", 0.8686, 0.6334, 0.4091], ["Ga", 0.9901, 0.2455, 0.365], ["Ga", 0.2502, 0.9968, 0.361], ["Ga", 0.9968, 0.7503, 0.3616], ["Ga", 0.2494, 0.4972, 0.3639], ["Ga", 0.5026, 0.2576, 0.3621], ["Ga", 0.7526, 0.0022, 0.3628], ["Ga", 0.4933, 0.7474, 0.3615], ["Ga", 0.7498, 0.4974, 0.3637], ["Sb", 0.125, 0.125, 0.3169], ["Sb", 0.375, 0.375, 0.3169], ["Sb", 0.125, 0.625, 0.3169], ["Sb", 0.375, 0.875, 0.3169], ["Sb", 0.625, 0.125, 0.3169], ["Sb", 0.875, 0.375, 0.3169], ["Sb", 0.625, 0.625, 0.3169], ["Sb", 0.875, 0.875, 0.3169], ["Ga", 0.0, 0.0, 0.2716], ["Ga", 0.25, 0.25, 0.2716], ["Ga", 0.0, 0.5, 0.2716], ["Ga", 0.25, 0.75, 0.2716], ["Ga", 0.5, 0.0, 0.2716], ["Ga", 0.75, 0.25, 0.2716], ["Ga", 0.5, 0.5, 0.2716], ["Ga", 0.75, 0.75, 0.2716], ["Sb", 0.125, 0.375, 0.2264], ["Sb", 0.375, 0.125, 0.2264], ["Sb", 0.125, 0.875, 0.2264], ["Sb", 0.375, 0.625, 0.2264], ["Sb", 0.625, 0.375, 0.2264], ["Sb", 0.875, 0.125, 0.2264], ["Sb", 0.625, 0.875, 0.2264], ["Sb", 0.875, 0.625, 0.2264], ["Ga", 0.0, 0.25, 0.1811], ["Ga", 0.25, 0.0, 0.1811], ["Ga", 0.0, 0.75, 0.1811], ["Ga", 0.25, 0.5, 0.1811], ["Ga", 0.5, 0.25, 0.1811], ["Ga", 0.75, 0.0, 0.1811], ["Ga", 0.5, 0.75, 0.1811], ["Ga", 0.75, 0.5, 0.1811], ["Sb", 0.125, 0.125, 0.1358], ["Sb", 0.375, 0.375, 0.1358], ["Sb", 0.125, 0.625, 0.1358], ["Sb", 0.375, 0.875, 0.1358], ["Sb", 0.625, 0.125, 0.1358], ["Sb", 0.875, 0.375, 0.1358], ["Sb", 0.625, 0.625, 0.1358], ["Sb", 0.875, 0.875, 0.1358], ["Ga", 0.0041, 0.9945, 0.0906], ["Ga", 0.2534, 0.2483, 0.0888], ["Ga", 0.0103, 0.4881, 0.0911], ["Ga", 0.252, 0.7516, 0.0894], ["Ga", 0.5051, 0.993, 0.0894], ["Ga", 0.7454, 0.2564, 0.0923], ["Ga", 0.495, 0.5071, 0.0876], ["Ga", 0.76, 0.7422, 0.0899], ["Sb", 0.1391, 0.3781, 0.0407], ["Sb", 0.3862, 0.1234, 0.0431], ["Sb", 0.1145, 0.8612, 0.041], ["Sb", 0.3894, 0.6514, 0.0413], ["Sb", 0.6255, 0.3747, 0.0436], ["Sb", 0.8756, 0.1297, 0.0517], ["Sb", 0.6459, 0.8771, 0.0443], ["Sb", 0.8861, 0.6088, 0.0468], ["Ga", 0.9812, 0.2621, 0.0062], ["Ga", 0.264, 0.9794, 0.0064], ["Ga", 0.0224, 0.6988, 0.9949], ["Ga", 0.2425, 0.5437, 0.9989], ["Ga", 0.5342, 0.2283, 0.9966], ["Ga", 0.7405, 0.0376, 0.0029], ["Ga", 0.5479, 0.77, 0.9878], ["Ga", 0.7832, 0.4649, 0.0007], ["O", 0.4482, 0.2156, 0.8412], ["O", 0.4508, 0.9682, 0.4969], ["Al", 0.1117, 0.9291, 0.8895], ["O", 0.5894, 0.3127, 0.5837], ["O", 0.2532, 0.0561, 0.6099], ["Mg", 0.0194, 0.8041, 0.697], ["O", 0.4267, 0.759, 0.7683], ["Al", 0.7655, 0.2236, 0.6819], ["Mg", 0.9107, 0.028, 0.838], ["O", 0.2323, 0.1848, 0.7967], ["O", 0.0207, 0.7139, 0.5282], ["Mg", 0.751, 0.0337, 0.6021], ["Mg", 0.9772, 0.6793, 0.7671], ["O", 0.3813, 0.7143, 0.9261], ["O", 0.9868, 0.4243, 0.6691], ["O", 0.721, 0.8162, 0.4985], ["Al", 0.0986, 0.1629, 0.7809], ["Mg", 0.3604, 0.8524, 0.5262], ["O", 0.752, 0.1705, 0.8236], ["O", 0.6203, 0.7615, 0.8475], ["O", 0.0912, 0.035, 0.7559], ["Mg", 0.3467, 0.093, 0.5155], ["O", 0.6213, 0.37, 0.807], ["Mg", 0.7766, 0.676, 0.8523], ["Mg", 0.8859, 0.8624, 0.9361], ["Al", 0.3838, 0.1252, 0.6074], ["O", 0.8539, 0.9318, 0.5739], ["O", 0.6006, 0.658, 0.9584], ["O", 0.8798, 0.3603, 0.8822], ["O", 0.7765, 0.5044, 0.9473], ["O", 0.5834, 0.5862, 0.7813], ["O", 0.441, 0.6116, 0.8457], ["Al", 0.1616, 0.6419, 0.5197], ["Mg", 0.723, 0.3971, 0.7622], ["O", 0.403, 0.8596, 0.5843], ["O", 0.7275, 0.2966, 0.5067], ["O", 0.2992, 0.4758, 0.636], ["Mg", 0.3137, 0.9318, 0.8326], ["O", 0.1945, 0.4981, 0.5295], ["O", 0.2632, 0.5763, 0.7771], ["Mg", 0.8539, 0.3726, 0.5243], ["O", 0.096, 0.1264, 0.5628], ["Mg", 0.592, 0.1693, 0.5471], ["O", 0.4338, 0.0057, 0.8058], ["Mg", 0.4643, 0.7339, 0.7131], ["O", 0.9124, 0.6851, 0.7025], ["Al", 0.2272, 0.7152, 0.6808], ["O", 0.5974, 0.5954, 0.5609], ["O", 0.9862, 0.2946, 0.5389], ["Mg", 0.9055, 0.4909, 0.8495], ["O", 0.4088, 0.4274, 0.8179], ["Mg", 0.488, 0.0482, 0.6902], ["O", 0.9895, 0.5499, 0.5832], ["O", 0.7592, 0.5014, 0.7216], ["Al", 0.0458, 0.2983, 0.6975], ["O", 0.097, 0.7146, 0.8079], ["Mg", 0.7342, 0.576, 0.5867], ["Mg", 0.4863, 0.0595, 0.857], ["Mg", 0.3745, 0.1327, 0.7749], ["O", 0.0915, 0.8954, 0.5807], ["Mg", 0.7131, 0.0472, 0.7854], ["O", 0.0032, 0.1824, 0.9563], ["Al", 0.4902, 0.3159, 0.8064], ["Mg", 0.225, 0.663, 0.9177], ["Al", 0.1717, 0.01, 0.5702], ["Mg", 0.0777, 0.6955, 0.6025], ["O", 0.9581, 0.7913, 0.6327], ["Mg", 0.0878, 0.8777, 0.7951], ["O", 0.5925, 0.8035, 0.6118], ["Mg", 0.2723, 0.2358, 0.8496], ["O", 0.586, 0.0659, 0.7484], ["O", 0.5074, 0.8862, 0.9548], ["O", 0.2244, 0.0196, 0.8804], ["Mg", 0.914, 0.5257, 0.7085], ["O", 0.9758, 0.9686, 0.69], ["O", 0.7802, 0.1814, 0.5787], ["Al", 0.4118, 0.5574, 0.6494], ["O", 0.1584, 0.3405, 0.6024], ["O", 0.6599, 0.8405, 0.7583], ["Mg", 0.9352, 0.1547, 0.5681], ["Mg", 0.0298, 0.743, 0.8598], ["Mg", 0.6965, 0.8884, 0.8685], ["Mg", 0.7476, 0.3396, 0.8406], ["Mg", 0.4796, 0.7387, 0.8735], ["Mg", 0.5517, 0.3212, 0.6458], ["Al", 0.2954, 0.0762, 0.922], ["Al", 0.3773, 0.4855, 0.8661], ["O", 0.8672, 0.1192, 0.8887], ["Al", 0.9613, 0.9893, 0.7404], ["O", 0.1783, 0.3878, 0.7033], ["Al", 0.508, 0.7221, 0.5823], ["Mg", 0.598, 0.9184, 0.5194], ["O", 0.4727, 0.2582, 0.7596], ["O", 0.2633, 0.2447, 0.4993], ["O", 0.4123, 0.8865, 0.8775], ["O", 0.5165, 0.8881, 0.7016], ["O", 0.0118, 0.9668, 0.9243], ["O", 0.1493, 0.7155, 0.7245], ["O", 0.6082, 0.1156, 0.4829], ["Mg", 0.6644, 0.5473, 0.6776], ["Mg", 0.1699, 0.5287, 0.7349], ["O", 0.126, 0.6172, 0.4664], ["Mg", 0.1066, 0.2099, 0.5158], ["Mg", 0.3183, 0.9148, 0.6313], ["O", 0.7728, 0.0912, 0.6584], ["Mg", 0.9726, 0.2475, 0.8613], ["O", 0.8, 0.4253, 0.5793], ["Al", 0.5828, 0.2024, 0.7332], ["Mg", 0.7134, 0.63, 0.7515], ["O", 0.2031, 0.6823, 0.5677], ["Al", 0.5272, 0.926, 0.6009], ["O", 0.6334, 0.628, 0.4739], ["O", 0.8507, 0.0607, 0.7566], ["Mg", 0.1274, 0.1791, 0.6189], ["Mg", 0.5841, 0.5178, 0.8344], ["O", 0.5288, 0.4787, 0.6581], ["O", 0.2939, 0.9537, 0.953], ["O", 0.8842, 0.3596, 0.9867], ["Mg", 0.8094, 0.838, 0.7817], ["O", 0.2413, 0.7612, 0.4984], ["Al", 0.6531, 0.6871, 0.5223], ["O", 0.9143, 0.2184, 0.6865], ["O", 0.9625, 0.8529, 0.7582], ["O", 0.2396, 0.1913, 0.9469], ["O", 0.7284, 0.5146, 0.8591], ["O", 0.4203, 0.6302, 0.6047], ["O", 0.4762, 0.2951, 0.9548], ["O", 0.9407, 0.5015, 0.5036], ["O", 0.1272, 0.1961, 0.6743], ["Al", 0.3861, 0.8582, 0.928], ["O", 0.7823, 0.9412, 0.8238], ["Mg", 0.4168, 0.573, 0.7888], ["Mg", 0.1624, 0.5708, 0.8223], ["O", 0.3574, 0.6489, 0.6853], ["Mg", 0.2729, 0.2318, 0.693], ["O", 0.6622, 0.2738, 0.8894], ["Al", 0.6503, 0.8269, 0.704], ["O", 0.7618, 0.8396, 0.6741], ["Mg", 0.5581, 0.0324, 0.9365], ["O", 0.2417, 0.9726, 0.5281], ["O", 0.625, 0.114, 0.98], ["O", 0.3699, 0.4089, 0.5681], ["Mg", 0.1532, 0.416, 0.8831], ["O", 0.1445, 0.635, 0.6503], ["O", 0.2399, 0.8924, 0.7825], ["Mg", 0.0758, 0.4203, 0.5589], ["O", 0.6136, 0.0057, 0.5699], ["Mg", 0.867, 0.2119, 0.7769], ["O", 0.926, 0.6337, 0.8699], ["O", 0.7911, 0.6007, 0.6398], ["Mg", 0.4659, 0.5724, 0.9418], ["Mg", 0.4939, 0.2794, 0.8964], ["Mg", 0.5038, 0.9273, 0.7611], ["Mg", 0.112, 0.8555, 0.5208], ["Mg", 0.8672, 0.8461, 0.525], ["O", 0.1451, 0.6363, 0.9721], ["O", 0.9728, 0.0635, 0.6193], ["Mg", 0.5691, 0.7382, 0.7951], ["Mg", 0.7681, 0.6676, 0.9408], ["Mg", 0.1433, 0.4692, 0.6533], ["O", 0.0341, 0.2683, 0.7509], ["O", 0.7775, 0.7923, 0.9028], ["Al", 0.9253, 0.0768, 0.9343], ["O", 0.5314, 0.7717, 0.5321], ["O", 0.8538, 0.3699, 0.7964], ["O", 0.4567, 0.0199, 0.6332], ["Mg", 0.2521, 0.7364, 0.7714], ["O", 0.1033, 0.129, 0.466], ["O", 0.241, 0.5518, 0.8741], ["O", 0.431, 0.1032, 0.9106], ["O", 0.0274, 0.9159, 0.8464], ["O", 0.7251, 0.3248, 0.6475], ["O", 0.4628, 0.457, 0.4994], ["Mg", 0.3177, 0.3964, 0.5136], ["O", 0.5543, 0.1982, 0.6828], ["Al", 0.7294, 0.307, 0.5955], ["O", 0.3306, 0.4962, 0.9591], ["Al", 0.8418, 0.7304, 0.6598], ["O", 0.8218, 0.6834, 0.7912], ["Al", 0.7255, 0.1487, 0.8747], ["O", 0.4289, 0.1467, 0.5599], ["O", 0.0868, 0.3863, 0.936], ["O", 0.3594, 0.2463, 0.6354], ["O", 0.5102, 0.4661, 0.8965], ["O", 0.6172, 0.6842, 0.7039], ["Al", 0.1143, 0.2464, 0.9309], ["O", 0.8248, 0.0019, 0.9597], ["O", 0.339, 0.0883, 0.7179], ["O", 0.6357, 0.0367, 0.884], ["O", 0.1492, 0.7919, 0.8958], ["O", 0.7198, 0.2547, 0.7322], ["O", 0.9888, 0.157, 0.815], ["Mg", 0.3274, 0.3414, 0.9461], ["Mg", 0.2941, 0.561, 0.5799], ["O", 0.0179, 0.5276, 0.752], ["Al", 0.3014, 0.3554, 0.6084], ["O", 0.0645, 0.4446, 0.834], ["Mg", 0.523, 0.4437, 0.5543], ["Mg", 0.677, 0.436, 0.9074], ["Al", 0.9171, 0.0829, 0.6667], ["O", 0.7975, 0.6619, 0.543], ["O", 0.1231, 0.2427, 0.8793], ["O", 0.2434, 0.8596, 0.6769], ["O", 0.3184, 0.3549, 0.8873], ["O", 0.9836, 0.9298, 0.4971], ["Mg", 0.9232, 0.4142, 0.9339], ["O", 0.9079, 0.7306, 0.9641], ["Mg", 0.2299, 0.9704, 0.7282], ["Al", 0.966, 0.918, 0.6053], ["Mg", 0.0061, 0.3995, 0.7834], ["Mg", 0.8972, 0.4737, 0.6245], ["Al", 0.9302, 0.6077, 0.539]]}, "definitions": "The barrier for holes is the channel's valence edge less the insulator's, and that for electrons is the insulator's conduction edge less the channel's. By our own rule, the glass's valence edge passes over one filled level for every 20 anions, which in oxides usually puts it 0.2 to 0.7 eV under the highest, and with nitrogen can put it further. Its conduction edge passes over up to as many empty levels that are spread over fewer than ten atoms.", "run_times": ["r²SCAN and HSE06 on the channel's crystal in our DFT code (8 atoms): 64 s on 16 vCPUs (AMD EPYC).", "melt, quench and vibrations of the glass with PET-MAD, 6 runs (129 atoms): 3,215 to 3,412 s each on 4 vCPUs (AMD EPYC).", "r²SCAN relaxation of the glass in our DFT code, 6 runs (129 atoms): 93 to 545 s each on 16 vCPUs (AMD EPYC, Intel Xeon).", "levels of the glass in our DFT code, once with HSE06 and twice with dielectric-dependent PBE0, 6 runs (129 atoms): 276 to 616 s each on 16 vCPUs (AMD EPYC, Intel Xeon).", "melt and quench of the insulator on the channel with PET-MAD, 10 runs (300 atoms): 739 to 4,702 s each on 16 vCPUs (AMD EPYC, Intel Xeon).", "r²SCAN relaxation of the stack in our DFT code, 10 runs (300 atoms): 283 to 785 s each on 16 vCPUs (AMD EPYC, Intel Xeon)."]}